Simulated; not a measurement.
{"formula": "Pd8In2Sn", "space_group": "C2/m", "property": "electric field gradients and quadrupole couplings", "method": {"name": "r²SCAN", "program": "our DFT code", "known_error": "In our tests on 74 crystals, 83 quadrupole couplings of various elements lay typically 10% from the measured ones, and within 25% four times in five, though small ones can be far off."}, "notes": ["The gradients are for atoms at rest. Vzz is the tensor's principal value of largest size. A coupling is the size of eQVzz/h, for the isotope's tabulated quadrupole moment Q (Stone, IAEA, INDC(NDS)-0833, 2021). A site's number counts its element's sites in the structure's order.", "Spin–orbit coupling is left out, which can move the gradients at and beside In and Sn. In our tests it moved some heavy elements' by next to nothing, and Bi's in Bi₂Se₃ by over half."], "caution": "Some of these results are doubtful; see the notes after them.", "values": {"sites": {"Pd1": {"Vzz_1e21_V_per_m2": 2.98, "asymmetry": 0.39, "isotope": "105Pd", "quadrupole_coupling_size_MHz": 47.6, "highest_NQR_line_MHz": 13.9}, "Pd2": {"Vzz_1e21_V_per_m2": 2.06, "asymmetry": 0.6, "isotope": "105Pd", "quadrupole_coupling_size_MHz": 32.9, "highest_NQR_line_MHz": 9.3}, "Pd3": {"Vzz_1e21_V_per_m2": -5.46, "asymmetry": 0.76, "isotope": "105Pd", "quadrupole_coupling_size_MHz": 87.1, "highest_NQR_line_MHz": 24.0}, "Pd4": {"Vzz_1e21_V_per_m2": 3.72, "asymmetry": 0.99, "isotope": "105Pd", "quadrupole_coupling_size_MHz": 59.4, "highest_NQR_line_MHz": 15.7}, "In": {"Vzz_1e21_V_per_m2": -4.79, "asymmetry": 0.77, "Vzz_axis": "at 17° to its shortest bond (to Pd)", "isotope": "115In", "quadrupole_coupling_size_MHz": 89.4, "highest_NQR_line_MHz": 14.2}, "Sn": {"Vzz_1e21_V_per_m2": -7.36, "asymmetry": 0.35}}}, "structure": {"cell": {"a": 14.284, "b": 4.157, "c": 6.254, "beta": 106}, "sites": [["Pd", "4i", 0.0928, 0, 0.4543], ["Pd", "4i", 0.1747, 0, 0.9155], ["Pd", "4i", 0.3519, 0, 0.8], ["Pd", "4i", 0.4628, 0, 0.2666], ["In", "4i", 0.2838, 0, 0.3429], ["Sn", "2a", 0, 0, 0]], "relaxed_in": "r²SCAN", "starting_structure": "a calculated one from the Alexandria database"}, "ground_state": {"method": "r²SCAN", "program": "our DFT code", "energy_above_hull_meV_per_atom": 44, "magnetic_order": "none"}, "notes_on_the_results": {"notes": ["By Löwdin's projections, In's p orbital along the axis of Vzz holds 0.74 electrons, and the two across it 0.68 each on average. These counts move charge from anions to cations, so they compare only between sites with like neighbours, and to about 0.03 electron. In our tests an imbalance of under 0.2 electron followed the gradient poorly.", "The gradient at Pd1, Pd2, Pd3 and Pd4 is what is left of large parts that cancel. In our repeats of gradients over 0.3 × 10²¹ V/m² that passed our other checks, our DFT code's and VASP's sizes differed by over a quarter at 3 of 36 sites of Pd and 12 of 55 of Pt.", "At Pd1, Pd2, Pd3, Pd4 and Sn, a coarser mesh of k-points may change the gradient by up to a quarter, or by 0.04 × 10²¹ V/m² where it is small.", "Where the asymmetry is near 1, Vzz's sign and axis say little."]}, "run_times": {"this_property": ["Our DFT code, r²SCAN single point with electric field gradients, 2 runs (11 atoms): 15 s (540 k-points) and 30 s (1,152 k-points) on 16 vCPUs (AMD EPYC).", "Our DFT code, r²SCAN single point (11 atoms, 540 k-points): 20 s on 16 vCPUs (AMD EPYC).", "Together these used 17 vCPU-minutes."]}}